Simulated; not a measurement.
{"formula": "CuSb2F12", "space_group": "P-1", "property": "Mössbauer parameters", "of": {"nucleus": "121Sb"}, "method": {"name": "r²SCAN+rVV10", "program": "dft", "known_error": "In our tests its isomer shifts missed 16 measured ones by 0.5 mm/s on average, and its quadrupole couplings missed 83 measured ones of various elements, three of them Sb's, by 10% in the median."}, "notes": ["The parameters are for atoms at rest. Velocities are for the γ ray of 37.13 keV. They are calculated without the U, on the structure and in the magnetic order that r²SCAN+U+rVV10 gave. The coupling is eQVzz, for the ground level's tabulated quadrupole moment Q of −543 mb (Stone, IAEA, INDC(NDS)-0833, 2021).", "The hyperfine field rests on the calculated magnetic order, leaves out its orbital and dipolar parts, and isn't given as a value. At Sb in Pd₂MnSb it was 15% too large (Phys. Rev. C 13, OSTI 7362589).", "The isomer shift is against InSb, from the density at the nucleus by a straight line that is fitted to the measured shifts of 16 sites. In our tests that line put InSb itself at +0.47 mm/s, and not at zero. How well it ranks similar crystals hasn't been tested.", "Spin–orbit coupling is left out, which can move the gradients at and beside Sb. In our tests it moved some heavy elements' by next to nothing, and Bi's in Bi₂Se₃ by over half.", "The gradients are those of the magnetic state, whose order, uneven filling of the orbitals or slight distortion can give a site a gradient or an asymmetry that the structure's symmetry forbids.", "The remaining notes are on the crystal's structure and ground state.", "In our tests on five chlorides and bromides, the gap in r²SCAN with a U was up to 1.5 eV too narrow. We have tested no fluoride, whose gap may be several eV too narrow.", "r²SCAN+U+rVV10 can choose the wrong magnetic order, or give one to a crystal that really has none."], "caution": "The crystal's structure or ground state is in some doubt; see the notes after the results.", "structure": {"cell": {"a": 4.891, "b": 5.3, "c": 8.535, "alpha": 74.37, "beta": 89.57, "gamma": 64.24}, "sites": [["Cu", "1a", 0, 0, 0], ["Sb", "2i", 0.228, 0.5115, 0.7321], ["F", "2i", 0.1921, 0.2614, 0.2828], ["F", "2i", 0.1942, 0.2487, 0.9403], ["F", "2i", 0.1958, 0.254, 0.631], ["F", "2i", 0.2735, 0.7275, 0.8727], ["F", "2i", 0.2985, 0.7457, 0.549], ["F", "2i", 0.3416, 0.7356, 0.2022]], "relaxed_in": "r²SCAN+U+rVV10 (U = 3 eV on Cu)", "starting_structure": "a guess, made by putting other elements into another crystal's structure, and relaxing or resizing it with learned potentials"}, "values": {"sites": {"Sb": {"isomer_shift_mm_per_s": 9.69, "quadrupole_coupling_mm_per_s": -2.45, "Vzz_1e21_V_per_m2": 5.59, "asymmetry": 0.27, "Vzz_axis": "at 40° to its shortest bond (to F)", "contact_hyperfine_field_T": null}}}, "ground_state": {"method": "r²SCAN+U+rVV10", "program": "dft", "energy_above_hull_meV_per_atom": 0, "magnetic_order": "antiferromagnetic", "kind_of_order_is_decided_in_this_method": false}, "notes_on_the_results": {"notes": ["At Sb the calculation gives a contact hyperfine field of size 0.2 T.", "By Löwdin's projections, Sb's valence shell holds 0.88 s and 1.45 p electrons, of which the p orbital along the axis of Vzz holds 0.48 electrons, and the two across it 0.49 each on average. These counts move charge from anions to cations, so they compare only between sites with like neighbours, and to about 0.03 electron. In our tests an imbalance of under 0.2 electron followed the gradient poorly. In a few test crystals an s electron was worth about −19 mm/s of shift, and a p electron +1.", "The remaining notes are on the crystal's structure and ground state.", "The magnetic order is undecided, since the lowest states are too close to rank with confidence.", "The gap depends on the order: in r²SCAN+U+rVV10 and on the same k-points, another state, with a net moment of 1.0 μB per formula unit, has a gap that is 0.20 eV narrower.", "The electrons with a U may settle in several states, and this is the lowest that a search found in this cell."]}, "run_times": {"this_property": ["r²SCAN+rVV10 single point, 3 runs (30 atoms, spin-polarised): from 45 s (30 k-points) to 1.9 min (120 k-points) on 16 vCPUs (AMD EPYC), summing to 4.5 min.", "r²SCAN+rVV10 single point with electric field gradients (30 atoms, 120 k-points, spin-polarised): 91 s on 16 vCPUs (AMD EPYC).", "Together these used 96 vCPU-minutes."]}}